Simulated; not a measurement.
{"formula": "Sr3CaFe4O12", "space_group": "P4/mmm", "property": "plasma frequency and Fermi velocity", "method": {"name": "r²SCAN+U (U = 2.5 eV on Fe)", "program": "The DFT code and BoltzTraP2 26.3.1", "known_error": "In our tests on 28 metals, its plasma frequencies missed the measured ones by 13% in the median and were mostly too high, most of all in the magnets Fe and FeSn, at 1.7 and 2.6 times the measured."}, "notes": ["BoltzTraP2 interpolated the bands from 1521 irreducible k-points. The sums over the Fermi surface are at 300 K, without spin–orbit coupling. The plasma frequency is Drude's, unscreened. All electrons are taken to have one mean free path λ, which isn't calculated. Correlations that make electrons heavier are left out.", "These figures depend on the U, and this method can leave a real Mott insulator metallic.", "These are the figures of the magnetic order that is given, and can change much with that order.", "The remaining notes are on the crystal's structure and ground state.", "r²SCAN+U can choose the wrong magnetic order, or give one to a crystal that really has none."], "caution": "The crystal's structure or ground state is in some doubt; see the notes after the results.", "structure": {"cell": {"a": 5.417, "c": 7.673}, "sites": [["Sr", "1a", 0, 0, 0], ["Sr", "1b", 0, 0, 0.5], ["Sr", "1c", 0.5, 0.5, 0], ["Ca", "1d", 0.5, 0.5, 0.5], ["Fe", "4i", 0, 0.5, 0.2516], ["O", "2e", 0, 0.5, 0.5], ["O", "2f", 0, 0.5, 0], ["O", "8r", 0.252, 0.252, 0.2535]], "relaxed_in": "r²SCAN+U (U = 2.5 eV on Fe)", "starting_structure": "a calculated one from the Materials Project"}, "values": {"plasma_frequency_eV": 3.36, "rms_fermi_velocity_1e5_m_per_s": 6.9, "resistivity_times_mean_free_path_1e-16_ohm_m2": 31.1, "lowest_plasma_frequency_eV": 3.35, "highest_plasma_frequency_eV": 3.36, "resistivity_times_mean_free_path_along_best_axis_1e-16_ohm_m2": 31.0, "resistivity_times_mean_free_path_along_worst_axis_1e-16_ohm_m2": 31.1, "spin_polarisation_of_current_percent": 100}, "ground_state": {"method": "r²SCAN+U", "program": "dft", "energy_above_hull_meV_per_atom": 13, "magnetic_order": "ferromagnetic"}, "notes_on_the_results": {"notes": ["The plasma frequency is 3.35 eV in the ab plane and 3.36 along c, with a root mean square of 3.36.", "The resistivity times λ is 31.1 × 10⁻¹⁶ Ω m² in the ab plane and 31.0 along c, with a harmonic mean of 31.1.", "The mean plasma frequency is 3.36 eV for the majority spin and 0.01 eV for the minority spin, which add in squares. In these sums the two spins have 0.10 and 0.00 states per eV and atom. With one relaxation time, the current's spin polarisation is 100%, in favour of the majority spin.", "The remaining notes are on the crystal's structure and ground state.", "The crystal comes out as a metal with its U, which suits insulators: a U favours moments, and an order of charges or orbitals that would open a gap can be missed."]}, "run_times": {"this_property": ["r²SCAN+U single point with band energies, 13 runs (20 atoms, 392 k-points, spin-polarised): from 22 s (bands at 48 k-points) to 79 s (bands at 293 k-points) on 16 vCPUs, summing to 9.4 min.", "BoltzTraP2, band interpolation and Boltzmann transport, 5 runs (20 atoms): from 6 s (10 bands, 48 irreducible k-points) to 32 s (12 bands, 1,521 irreducible k-points) on 4 vCPUs, summing to 64 s.", "Together these used 2.6 vCPU-hours."]}}